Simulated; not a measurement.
{"formula": "Rb2GeAs2Se6", "space_group": "P-3", "property": "band gap", "method": {"name": "HSE06, without phonons or spin–orbit coupling, but for the values that name the coupling", "program": "dft", "known_error": "In our tests on 27 semiconductors to which it gave under 1 eV, HSE06 missed the measured gap by 0.2 eV on average."}, "notes": ["HSE06's band edges were sought on its k-mesh, at points where the ground state's bands lie at or near their edges, and where its own levels pointed to a narrower gap. So a place that symmetry doesn't fix is usually taken from those bands, and is only rough.", "Coordinates of k are in the reciprocal axes of the conventional cell."], "structure": {"cell": {"a": 6.94, "c": 7.561}, "sites": [["Rb", "2d", "1/3", "2/3", 0.4013], ["Ge", "1a", 0, 0, 0], ["As", "2d", "1/3", "2/3", 0.9429], ["Se", "6g", 0.1151, 0.326, 0.7841]], "relaxed_in": "r²SCAN+rVV10", "starting_structure": "a calculated one from the Alexandria database"}, "values": {"band_gap_eV": 0.91, "gap_type": "indirect", "valence_top_at": "near k = (0.04, 0.25, 0.24)", "conduction_bottom_at": "Γ", "least_direct_gap_eV": 1.16, "least_direct_gap_at": "near k = (0.06, 0, 0)", "band_gap_with_spin_orbit_eV": 0.9}, "ground_state": {"method": "r²SCAN+rVV10", "program": "dft", "energy_above_hull_meV_per_atom": 43, "band_gap_eV": 0.61, "magnetic_order": "none"}, "notes_on_the_results": {"notes": ["The gap with spin–orbit coupling is HSE06's, less the 0.01 eV that the coupling takes from the gap in r²SCAN on this structure."]}, "run_times": {"this_property": ["HSE06 single point with band energies (11 atoms, 4×4×4 k-mesh, bands at 2 k-points): 39 s on 16 vCPUs (Intel Xeon).", "r²SCAN single point, 2 runs (11 atoms): 9 s (36 k-points) and 18 s (135 k-points) on 4 vCPUs (Intel Xeon).", "r²SCAN single point with band energies, 3 runs (11 atoms, 81 k-points): from 10 s (bands at 95 k-points) to 20 s (bands at 63 k-points) on 16 vCPUs (Intel Xeon), summing to 42 s.", "r²SCAN single point with band energies (11 atoms, 81 k-points, bands at 21 k-points): 25 s on 4 vCPUs (Intel Xeon).", "r²SCAN+SOC single point with band energies (11 atoms, 4×4×4 k-mesh, with a search for the band edges over many further k-points): 26 s on 16 vCPUs (Intel Xeon).", "Together these used 32 vCPU-minutes.", "Of these, the runs added for a study of the band edges with spin–orbit coupling (methods run: r²SCAN, r²SCAN+SOC) used 22 vCPU-minutes.", "A calculation may also rest on runs that weren't added for it."]}}